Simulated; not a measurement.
{"formula": "SrSn3S4", "space_group": "Pm", "property": "spin–orbit splittings at the band edges", "method": {"name": "r²SCAN with spin–orbit coupling", "program": "dft", "known_error": "In our tests on 11 semiconductors with no atom heavier than tellurium, r²SCAN's split-off energies were typically 5% under the measured ones (in Carrier and Wei, arXiv:cond-mat/0403409), while its gaps are usually too narrow, and its spin splittings have had only one test against measurement (Sakano et al., arXiv:1205.3005)."}, "notes": ["The bands, and so the gap, were made self-consistent with spin–orbit coupling, with no atom moved.", "Coordinates of k are in the reciprocal axes of the conventional cell."], "caution": "The crystal's structure or ground state is in some doubt; see the notes after the results.", "values": {"r²SCAN_gap_without_the_coupling_eV": 0.9, "r²SCAN_gap_with_the_coupling_eV": 0.85, "valence_top_at": "near k = (0.48, 0, −0.17)", "conduction_bottom_at": "near k = (0, 0.37, 0)", "valence_spin_splitting_meV": 2, "conduction_spin_splitting_meV": 59}, "structure": {"cell": {"a": 4.332, "b": 4.044, "c": 11.374, "beta": 92.04}, "sites": [["Sr", "1a", 0, 0, 0], ["Sn", "1a", 0.2075, 0, 0.5103], ["Sn", "1b", 0.5227, 0.5, 0.7302], ["Sn", "1b", 0.7185, 0.5, 0.2417], ["S", "1a", 0.3308, 0, 0.2518], ["S", "1a", 0.9171, 0, 0.7372], ["S", "1b", 0.4901, 0.5, 0.956], ["S", "1b", 0.8238, 0.5, 0.4628]], "relaxed_in": "r²SCAN+rVV10", "starting_structure": "a calculated one from the Open Quantum Materials Database"}, "ground_state": {"method": "r²SCAN+rVV10", "program": "dft", "energy_above_hull_meV_per_atom": 32, "magnetic_order": "none"}, "notes_on_the_results": {"notes": ["Without the coupling, neither edge is a threefold level that lies clear of the other bands, so no split-off energy is given.", "Spins at the valence edge: the band's two branches lie 2.5 meV apart. The edge lies 0.098 Å⁻¹ from the zone-boundary point k = (0.5, 0, 0), where time reversal makes them meet, and 4.6 meV higher than the band there. That is more than the splitting, so the edge has been moved by something else, and no linear coefficient describes it. Close to that point the band's branches part by 2αk, with α of 0.30 eV Å roughly across [1 0 1] and next to nothing along it, which doesn't count as the edge's.", "Spins at the conduction edge: the band's two branches lie 59 meV apart. The edge lies 0.194 Å⁻¹ from the zone-boundary point k = (0, 0.5, 0), where time reversal makes them meet, and 155 meV lower than the band there. That is more than the splitting, so the edge has been moved by something else, and no linear coefficient describes it. Close to that point the band's branches part by 2αk, with α of 0.48 eV Å along [0 1 0], 0.12 roughly along [1 0 0], and next to nothing at right angles to both, which doesn't count as the edge's.", "The remaining notes are on the crystal's structure and ground state.", "At its size, the gap in r²SCAN+rVV10 is typically 20 to 40% too narrow, by our tests, and can be under half the real one."]}, "run_times": {"this_property": ["r²SCAN single point (8 atoms, 50 k-points): 10 s on 4 vCPUs (Intel Xeon Platinum 8259CL).", "r²SCAN single point (8 atoms, 196 k-points): 3 s on one H100 GPU.", "r²SCAN single point with band energies, 4 runs (8 atoms, 50 k-points): from 8 s (bands at 19 k-points) to 20 s (bands at 27 k-points) on 4 vCPUs, summing to 49 s.", "r²SCAN single point with band energies (8 atoms, 50 k-points, bands at 41 k-points): 3 s on one H100 GPU.", "r²SCAN+SOC single point with band energies (8 atoms, 50 k-points, with a search for the band edges over many further k-points): 36 s on 16 vCPUs (AMD EPYC).", "Together these used 14 vCPU-minutes and 5 s of an H100."]}}